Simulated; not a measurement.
{"formula": "Bi4GeTe7", "space_group": "P-3m1", "property": "orbital make-up of the electronic states", "method": {"name": "r²SCAN+rVV10, with Löwdin's projections of the states", "program": "our DFT code", "known_error": "In our tests on 61 crystals, our DFT code and VASP agreed within 0.05 eV on a centre and 1 point on a share nine times in ten, but another choice of orbitals often changes a share by 10 to 60% of itself, and typically moves a centre by 0.1 eV, or by 0.3 for an early metal's d and 0.7 for a metal's p."}, "notes": ["Our DFT code projects the states on free atoms' orbitals, made orthogonal by Löwdin's method, and our own script averages over energy, so counts and shares are approximate.", "A shell's centre is the mean energy of the middle 80% of its filled states, over all its element's atoms, and its marks are the means around their 10% and 90% points. Its count includes its share of the bonds, so a formally empty shell has one too.", "Energies are from the valence-band top, and states are counted down to −17 eV. A shell may have gaps between its marks, so its centre is a mean and needn't be a level. Weight in a distant band can pull a mark far out, and the centre too.", "The shares of the highest filled and the lowest empty state are means over any states that are degenerate with them. Those within 0.3 eV can differ, since a flatter band nearby can outweigh that state.", "The rest of the states lies in shells that aren't named, such as most elements' outer s, or in no orbital, as between the atoms.", "These states are calculated without spin–orbit coupling, which would split Bi 6p and Te 5p, and could mix or swap the make-up of the band edges.", "The remaining notes are on the crystal's structure and ground state.", "Without spin–orbit coupling, the gap in r²SCAN+rVV10 of a compound of Pb, Bi or Po can be far wider than the real one, as it is in PbTe and Bi₂Te₃.", "With spin–orbit coupling a gap in r²SCAN+rVV10 is usually too narrow, so it needn't be nearer the real one than the gap without."], "structure": {"cell": {"a": 4.359, "c": 24.436}, "sites": [["Bi", "2d", "1/3", "2/3", 0.1523], ["Bi", "2d", "1/3", "2/3", 0.4159], ["Ge", "1a", 0, 0, 0], ["Te", "1b", 0, 0, 0.5], ["Te", "2c", 0, 0, 0.2231], ["Te", "2d", "1/3", "2/3", 0.6549], ["Te", "2d", "1/3", "2/3", 0.9329]], "relaxed_in": "r²SCAN+rVV10", "starting_structure": "a calculated one from the Materials Project"}, "values": {"filled_shells": {"Bi 6s": {"electrons_per_atom": 2.0, "centre_eV": -10.91, "lower_mark_eV": -13.0, "upper_mark_eV": -4.8}, "Bi 6p": {"electrons_per_atom": 2.6, "centre_eV": null, "lower_mark_eV": null, "upper_mark_eV": -1.8}, "Ge 4s": {"electrons_per_atom": 1.9, "centre_eV": -7.17, "lower_mark_eV": -10.8, "upper_mark_eV": -0.9}, "Ge 4p": {"electrons_per_atom": 2.1, "centre_eV": null, "lower_mark_eV": null, "upper_mark_eV": -1.6}, "Te 5s": {"electrons_per_atom": 1.9, "centre_eV": -10.86, "lower_mark_eV": -12.6, "upper_mark_eV": -7.4}, "Te 5p": {"electrons_per_atom": 4.3, "centre_eV": -2.37, "lower_mark_eV": -5.2, "upper_mark_eV": -0.7}}, "shares_within_0.3_eV_of_the_valence_band_top_percent": {"Te 5p": 79, "Ge 4s": 6, "Bi 6s": 6, "Bi 6p": 5, "Te 5s": 2, "Ge 4p": 1, "the rest": 2}, "shares_within_0.3_eV_of_the_conduction_band_bottom_percent": {"Bi 6p": 51, "Ge 4p": 19, "Te 5p": 19, "Te 5s": 7, "Bi 6s": 1, "the rest": 4}, "shares_of_the_highest_filled_state_percent": {"Te 5p": 82, "Bi 6s": 11, "Ge 4s": 2, "Bi 6p": 1, "Te 5s": 1, "the rest": 3}, "shares_of_the_lowest_empty_state_percent": {"Bi 6p": 50, "Te 5s": 21, "Ge 4p": 20, "Te 5p": 4, "the rest": 4}}, "ground_state": {"method": "r²SCAN+rVV10", "program": "our DFT code", "energy_above_hull_meV_per_atom": 11, "magnetic_order": "none"}, "notes_on_the_results": {"notes": ["Part of Bi 6p lies far down, among the s bands, which pull its lower mark down to −9.1 eV, and can pull its centre too, which comes out at −3.64 eV, so neither is given as a value.", "Part of Ge 4p lies far down, among the s bands, which pull its lower mark down to −10.3 eV, and can pull its centre too, which comes out at −3.68 eV, so neither is given as a value."]}, "run_times": {"this_property": ["Our DFT code, r²SCAN+rVV10 single point with density of states (12 atoms, 192 k-points, 675-point k-mesh for the density of states): 21 s on 16 vCPUs (AMD EPYC)."]}}